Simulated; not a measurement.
{"series": "F, at the vacancy that N133 leaves in a stack of Si₃N₄ on the polar faces of Al₀.₂₅Ga₀.₇₅N, and in stacks of the same bonding, by the channel's share of Al", "what_changes": "the channel's share of Al", "about": "These values are gathered from the members' own records, and the series may have further members that aren't given here. A pair of members is compared in the methods that have both. The methods disagree on it if two put it in opposite orders, each by more than any stated margin, and it's otherwise too close to tell if one is within that margin. Signs are counted likewise. A percentage is null where the mean size is within the margin. Agreement between methods doesn't show that they're right.", "quantities": [{"quantity": "the binding energy against the free atoms or radicals, in eV, with the Fermi level at mid-gap in the material that each member names", "methods_and_checks": [{"for": ["0%: a vacancy of N, with GaN"], "about": "Plane-wave PAW DFT, with waves that fade out about a cutoff of 510 eV and end at 561, the one k-point (¼, ¼, ¼) and 0.01 eV of Gaussian smearing. The meta-GGA r²SCAN and the screened hybrid HSE06 each relaxed all the atoms, at a fixed lattice. The learned potential PET-MAD proposed the forms. Each defect is in its lowest held charge, and a group such as OH is whole unless a note says otherwise. A layer's band edges are calculated apart, in the same functional on a k-mesh, and lined up by the potential at its inner atoms. They are the bulk material's, and lack a thin layer's confinement, though a monolayer's are those of the lone sheet. A crystal's have r²SCAN's shift from spin–orbit coupling, which nothing else has, and a glass's lie in the tails of its bands. Against 10 measured activation energies of H₂'s reaction with dangling bonds and of the H's loss, with zero-point terms, HSE06 was 0.35 eV off on average (16% of their size). That missed our marks, but beat predicting no change between like cases. The others' mean misses were: HISS 0.36 eV (17%), r²SCAN 0.39 eV (18%). At the Si and Ge of a channel, its barriers counted from H₂ in the gas were on average 0.33 eV too low (21%), and its energies to free an H atom 0.48 eV too high (18%). Some of the measured barriers count from H₂ dissolved in the oxide, which could move that first error by 0.1 eV (6%) either way. Those are all in Si, SiGe, SiC or SiO₂, and no other material's, passivant's or step's energy was checked. r²SCAN's anharmonic X–H stretches were on average 2.6% from 12 measured ones, some of them on free surfaces. That failed our check, as it did no better between like cases than predicting no change. Against 10 measured levels of dangling bonds at Si and SiC under SiO₂, HSE06 was 0.58 eV off on average (28% of the gap). That failed our check, as it did no better between like cases than predicting no change. On Si its +1/0 levels were on average 0.31 eV too low (28%), and its 0/−1 levels 0.13 eV too high (12%). On SiC those of a C adatom over a second-layer C, which may not be the measured centre, were 2.01 eV too high (62%). On the hollow site, which was tried afterwards, its +1/0 level was 0.43 eV too low (13%), and its 0/−1 level 0.92 eV too high (28%). Against 46 measured levels of main-group defects in bulk crystals, placed in the middle of such stacks' channels, HSE06 gave a value for 43, and was 0.13 eV off on average (7% of the gap). That missed our marks, but beat predicting no change between like cases. Against 24 measured levels of transition metals placed likewise, HSE06 was 0.18 eV off on average (13% of the gap). That passed our check. Against 9 measured levels in insulators, which are less surely assigned, HSE06 gave a value for 7, and was 0.54 eV off on average (8% of the insulator's calculated gap), mostly too low. That missed our marks, but beat predicting no change between like cases. Against 36 measured valence offsets at insulators, HSE06 was 0.73 eV off on average (36% of their size), mostly too low. That missed our marks, but beat predicting no change between like cases. HSE06's isotropic hyperfine couplings were a median of 22% from 9 measured ones. That missed our marks, but beat predicting no change between like cases. For Si₃N₄ on the polar faces of GaN, the HSE06 barrier for holes from amorphous Si₃N₄ into GaN, at its (0001) face, is 0.10 eV (23%) over the median of 4 laboratories' measurements, which span 1.6 eV. For Si₃N₄ on the polar faces of GaN, the HSE06 barrier for holes from GaN into amorphous Si₃N₄, at its (000-1) face, is 0.51 eV (11% of the latter layer's calculated gap) under the median of 2 laboratories' measurements. At the nitride's K centre (a dangling bond on Si with three N behind it), HSE06 had the neutral's spin on that Si, as measured, at 6 of 6 sites, and the measured negative U at 2 of 6 sites (with no value at 1). The mean of its two levels was 1.22 eV too low (27% of the gap). This is no independent check. "}, {"for": ["25%: a vacancy of N, with Al₀.₂₅Ga₀.₇₅N"], "about": "Plane-wave PAW DFT, with waves that fade out about a cutoff of 510 eV and end at 561, the one k-point (¼, ¼, ¼) and 0.01 eV of Gaussian smearing. The meta-GGA r²SCAN and the screened hybrid HSE06 each relaxed all the atoms, at a fixed lattice. The learned potential PET-MAD proposed the forms. Each defect is in its lowest held charge, and a group such as OH is whole unless a note says otherwise. A layer's band edges are calculated apart, in the same functional on a k-mesh, and lined up by the potential at its inner atoms. They are the bulk material's, and lack a thin layer's confinement, though a monolayer's are those of the lone sheet. A crystal's have r²SCAN's shift from spin–orbit coupling, which nothing else has, and a glass's lie in the tails of its bands. Against 10 measured activation energies of H₂'s reaction with dangling bonds and of the H's loss, with zero-point terms, HSE06 was 0.35 eV off on average (16% of their size). That missed our marks, but beat predicting no change between like cases. The others' mean misses were: HISS 0.36 eV (17%), r²SCAN 0.39 eV (18%). At the Si and Ge of a channel, its barriers counted from H₂ in the gas were on average 0.33 eV too low (21%), and its energies to free an H atom 0.48 eV too high (18%). Some of the measured barriers count from H₂ dissolved in the oxide, which could move that first error by 0.1 eV (6%) either way. Those are all in Si, SiGe, SiC or SiO₂, and no other material's, passivant's or step's energy was checked. r²SCAN's anharmonic X–H stretches were on average 2.6% from 12 measured ones, some of them on free surfaces. That failed our check, as it did no better between like cases than predicting no change. Against 10 measured levels of dangling bonds at Si and SiC under SiO₂, HSE06 was 0.58 eV off on average (28% of the gap). That failed our check, as it did no better between like cases than predicting no change. On Si its +1/0 levels were on average 0.31 eV too low (28%), and its 0/−1 levels 0.13 eV too high (12%). On SiC those of a C adatom over a second-layer C, which may not be the measured centre, were 2.01 eV too high (62%). On the hollow site, which was tried afterwards, its +1/0 level was 0.43 eV too low (13%), and its 0/−1 level 0.92 eV too high (28%). Against 46 measured levels of main-group defects in bulk crystals, placed in the middle of such stacks' channels, HSE06 gave a value for 43, and was 0.13 eV off on average (7% of the gap). That missed our marks, but beat predicting no change between like cases. Against 24 measured levels of transition metals placed likewise, HSE06 was 0.18 eV off on average (13% of the gap). That passed our check. Against 9 measured levels in insulators, which are less surely assigned, HSE06 gave a value for 7, and was 0.54 eV off on average (8% of the insulator's calculated gap), mostly too low. That missed our marks, but beat predicting no change between like cases. Against 36 measured valence offsets at insulators, HSE06 was 0.73 eV off on average (36% of their size), mostly too low. That missed our marks, but beat predicting no change between like cases. HSE06's isotropic hyperfine couplings were a median of 22% from 9 measured ones. That missed our marks, but beat predicting no change between like cases. For Si₃N₄ on the polar faces of Al₀.₂₅Ga₀.₇₅N, the HSE06 barrier for holes from Al₀.₂₅Ga₀.₇₅N into amorphous Si₃N₄, at its (0001) face, is 0.83 eV (19% of the latter layer's calculated gap) under one laboratory's measurement. For Si₃N₄ on the polar faces of Al₀.₂₅Ga₀.₇₅N, the HSE06 barrier for electrons from Al₀.₂₅Ga₀.₇₅N into amorphous Si₃N₄, at its (0001) face, is 0.70 eV (94%) over one laboratory's measurement. At the nitride's K centre (a dangling bond on Si with three N behind it), HSE06 had the neutral's spin on that Si, as measured, at 6 of 6 sites, and the measured negative U at 2 of 6 sites (with no value at 1). The mean of its two levels was 1.22 eV too low (27% of the gap). This is no independent check. "}], "members": [{"member": "0%: a vacancy of N, with GaN", "note": "At mid-gap HSE06 has the charge +1 when bare, and +2 with the passivant. ", "HSE06": 4.93, "HISS": 5.23, "r²SCAN": 5.09}, {"member": "25%: a vacancy of N, with Al₀.₂₅Ga₀.₇₅N", "note": "At mid-gap HSE06 has the charge +1 when bare, and +2 with the passivant.", "HSE06": 4.87, "HISS": 5.16, "r²SCAN": 5.01}], "agreement": {"margin": 0.05, "all methods": {"on_each_member's_sign": {"agree": 2, "disagree": 0}, "on_each_pair's_order": {"agree": 1, "disagree": 0}}, "HISS against HSE06": {"on_each_member's_sign": {"agree": 2, "disagree": 0}, "on_each_pair's_order": {"agree": 1, "disagree": 0}, "mean_difference": 0.295, "mean_absolute_difference_as_percent_of_the_mean_size": 6.0, "mean_absolute_difference_in_changes_between_members_as_percent_of_their_mean_size": 16.7}, "r²SCAN against HSE06": {"on_each_member's_sign": {"agree": 2, "disagree": 0}, "on_each_pair's_order": {"agree": 1, "disagree": 0}, "mean_difference": 0.15, "mean_absolute_difference_as_percent_of_the_mean_size": 3.1, "mean_absolute_difference_in_changes_between_members_as_percent_of_their_mean_size": 33.3}}}, {"quantity": "the energy that passivation takes up, in eV, with atoms exchanged with their elements and the Fermi level at mid-gap in the material that each member names", "methods_and_checks": [{"for": ["0%: a vacancy of N, with GaN"], "about": "Plane-wave PAW DFT, with waves that fade out about a cutoff of 510 eV and end at 561, the one k-point (¼, ¼, ¼) and 0.01 eV of Gaussian smearing. The meta-GGA r²SCAN and the screened hybrid HSE06 each relaxed all the atoms, at a fixed lattice. The learned potential PET-MAD proposed the forms. Each defect is in its lowest held charge, and a group such as OH is whole unless a note says otherwise. A layer's band edges are calculated apart, in the same functional on a k-mesh, and lined up by the potential at its inner atoms. They are the bulk material's, and lack a thin layer's confinement, though a monolayer's are those of the lone sheet. A crystal's have r²SCAN's shift from spin–orbit coupling, which nothing else has, and a glass's lie in the tails of its bands. Against 10 measured activation energies of H₂'s reaction with dangling bonds and of the H's loss, with zero-point terms, HSE06 was 0.35 eV off on average (16% of their size). That missed our marks, but beat predicting no change between like cases. The others' mean misses were: HISS 0.36 eV (17%), r²SCAN 0.39 eV (18%). At the Si and Ge of a channel, its barriers counted from H₂ in the gas were on average 0.33 eV too low (21%), and its energies to free an H atom 0.48 eV too high (18%). Some of the measured barriers count from H₂ dissolved in the oxide, which could move that first error by 0.1 eV (6%) either way. Those are all in Si, SiGe, SiC or SiO₂, and no other material's, passivant's or step's energy was checked. r²SCAN's anharmonic X–H stretches were on average 2.6% from 12 measured ones, some of them on free surfaces. That failed our check, as it did no better between like cases than predicting no change. Against 10 measured levels of dangling bonds at Si and SiC under SiO₂, HSE06 was 0.58 eV off on average (28% of the gap). That failed our check, as it did no better between like cases than predicting no change. On Si its +1/0 levels were on average 0.31 eV too low (28%), and its 0/−1 levels 0.13 eV too high (12%). On SiC those of a C adatom over a second-layer C, which may not be the measured centre, were 2.01 eV too high (62%). On the hollow site, which was tried afterwards, its +1/0 level was 0.43 eV too low (13%), and its 0/−1 level 0.92 eV too high (28%). Against 46 measured levels of main-group defects in bulk crystals, placed in the middle of such stacks' channels, HSE06 gave a value for 43, and was 0.13 eV off on average (7% of the gap). That missed our marks, but beat predicting no change between like cases. Against 24 measured levels of transition metals placed likewise, HSE06 was 0.18 eV off on average (13% of the gap). That passed our check. Against 9 measured levels in insulators, which are less surely assigned, HSE06 gave a value for 7, and was 0.54 eV off on average (8% of the insulator's calculated gap), mostly too low. That missed our marks, but beat predicting no change between like cases. Against 36 measured valence offsets at insulators, HSE06 was 0.73 eV off on average (36% of their size), mostly too low. That missed our marks, but beat predicting no change between like cases. HSE06's isotropic hyperfine couplings were a median of 22% from 9 measured ones. That missed our marks, but beat predicting no change between like cases. For Si₃N₄ on the polar faces of GaN, the HSE06 barrier for holes from amorphous Si₃N₄ into GaN, at its (0001) face, is 0.10 eV (23%) over the median of 4 laboratories' measurements, which span 1.6 eV. For Si₃N₄ on the polar faces of GaN, the HSE06 barrier for holes from GaN into amorphous Si₃N₄, at its (000-1) face, is 0.51 eV (11% of the latter layer's calculated gap) under the median of 2 laboratories' measurements. At the nitride's K centre (a dangling bond on Si with three N behind it), HSE06 had the neutral's spin on that Si, as measured, at 6 of 6 sites, and the measured negative U at 2 of 6 sites (with no value at 1). The mean of its two levels was 1.22 eV too low (27% of the gap). This is no independent check. "}, {"for": ["25%: a vacancy of N, with Al₀.₂₅Ga₀.₇₅N"], "about": "Plane-wave PAW DFT, with waves that fade out about a cutoff of 510 eV and end at 561, the one k-point (¼, ¼, ¼) and 0.01 eV of Gaussian smearing. The meta-GGA r²SCAN and the screened hybrid HSE06 each relaxed all the atoms, at a fixed lattice. The learned potential PET-MAD proposed the forms. Each defect is in its lowest held charge, and a group such as OH is whole unless a note says otherwise. A layer's band edges are calculated apart, in the same functional on a k-mesh, and lined up by the potential at its inner atoms. They are the bulk material's, and lack a thin layer's confinement, though a monolayer's are those of the lone sheet. A crystal's have r²SCAN's shift from spin–orbit coupling, which nothing else has, and a glass's lie in the tails of its bands. Against 10 measured activation energies of H₂'s reaction with dangling bonds and of the H's loss, with zero-point terms, HSE06 was 0.35 eV off on average (16% of their size). That missed our marks, but beat predicting no change between like cases. The others' mean misses were: HISS 0.36 eV (17%), r²SCAN 0.39 eV (18%). At the Si and Ge of a channel, its barriers counted from H₂ in the gas were on average 0.33 eV too low (21%), and its energies to free an H atom 0.48 eV too high (18%). Some of the measured barriers count from H₂ dissolved in the oxide, which could move that first error by 0.1 eV (6%) either way. Those are all in Si, SiGe, SiC or SiO₂, and no other material's, passivant's or step's energy was checked. r²SCAN's anharmonic X–H stretches were on average 2.6% from 12 measured ones, some of them on free surfaces. That failed our check, as it did no better between like cases than predicting no change. Against 10 measured levels of dangling bonds at Si and SiC under SiO₂, HSE06 was 0.58 eV off on average (28% of the gap). That failed our check, as it did no better between like cases than predicting no change. On Si its +1/0 levels were on average 0.31 eV too low (28%), and its 0/−1 levels 0.13 eV too high (12%). On SiC those of a C adatom over a second-layer C, which may not be the measured centre, were 2.01 eV too high (62%). On the hollow site, which was tried afterwards, its +1/0 level was 0.43 eV too low (13%), and its 0/−1 level 0.92 eV too high (28%). Against 46 measured levels of main-group defects in bulk crystals, placed in the middle of such stacks' channels, HSE06 gave a value for 43, and was 0.13 eV off on average (7% of the gap). That missed our marks, but beat predicting no change between like cases. Against 24 measured levels of transition metals placed likewise, HSE06 was 0.18 eV off on average (13% of the gap). That passed our check. Against 9 measured levels in insulators, which are less surely assigned, HSE06 gave a value for 7, and was 0.54 eV off on average (8% of the insulator's calculated gap), mostly too low. That missed our marks, but beat predicting no change between like cases. Against 36 measured valence offsets at insulators, HSE06 was 0.73 eV off on average (36% of their size), mostly too low. That missed our marks, but beat predicting no change between like cases. HSE06's isotropic hyperfine couplings were a median of 22% from 9 measured ones. That missed our marks, but beat predicting no change between like cases. For Si₃N₄ on the polar faces of Al₀.₂₅Ga₀.₇₅N, the HSE06 barrier for holes from Al₀.₂₅Ga₀.₇₅N into amorphous Si₃N₄, at its (0001) face, is 0.83 eV (19% of the latter layer's calculated gap) under one laboratory's measurement. For Si₃N₄ on the polar faces of Al₀.₂₅Ga₀.₇₅N, the HSE06 barrier for electrons from Al₀.₂₅Ga₀.₇₅N into amorphous Si₃N₄, at its (0001) face, is 0.70 eV (94%) over one laboratory's measurement. At the nitride's K centre (a dangling bond on Si with three N behind it), HSE06 had the neutral's spin on that Si, as measured, at 6 of 6 sites, and the measured negative U at 2 of 6 sites (with no value at 1). The mean of its two levels was 1.22 eV too low (27% of the gap). This is no independent check. "}], "members": [{"member": "0%: a vacancy of N, with GaN", "note": "At mid-gap HSE06 has the charge +1 when bare, and +2 with the passivant. ", "HSE06": -4.15, "HISS": -4.58, "r²SCAN": -4.23}, {"member": "25%: a vacancy of N, with Al₀.₂₅Ga₀.₇₅N", "note": "At mid-gap HSE06 has the charge +1 when bare, and +2 with the passivant.", "HSE06": -4.09, "HISS": -4.52, "r²SCAN": -4.15}], "agreement": {"margin": 0.05, "all methods": {"on_each_member's_sign": {"agree": 2, "disagree": 0}, "on_each_pair's_order": {"agree": 1, "disagree": 0}}, "HISS against HSE06": {"on_each_member's_sign": {"agree": 2, "disagree": 0}, "on_each_pair's_order": {"agree": 1, "disagree": 0}, "mean_difference": -0.43, "mean_absolute_difference_as_percent_of_the_mean_size": 10.4, "mean_absolute_difference_in_changes_between_members_as_percent_of_their_mean_size": 0.0}, "r²SCAN against HSE06": {"on_each_member's_sign": {"agree": 2, "disagree": 0}, "on_each_pair's_order": {"agree": 1, "disagree": 0}, "mean_difference": -0.07, "mean_absolute_difference_as_percent_of_the_mean_size": 1.7, "mean_absolute_difference_in_changes_between_members_as_percent_of_their_mean_size": 33.3}}}, {"quantity": "the level +2/+1 with the passivant, in eV over the valence edge of the material that each member names", "methods_and_checks": [{"for": ["0%: a vacancy of N, with GaN"], "about": "Plane-wave PAW DFT, with waves that fade out about a cutoff of 510 eV and end at 561, the one k-point (¼, ¼, ¼) and 0.01 eV of Gaussian smearing. The meta-GGA r²SCAN and the screened hybrid HSE06 each relaxed all the atoms, at a fixed lattice. The learned potential PET-MAD proposed the forms. Each defect is in its lowest held charge, and a group such as OH is whole unless a note says otherwise. A layer's band edges are calculated apart, in the same functional on a k-mesh, and lined up by the potential at its inner atoms. They are the bulk material's, and lack a thin layer's confinement, though a monolayer's are those of the lone sheet. A crystal's have r²SCAN's shift from spin–orbit coupling, which nothing else has, and a glass's lie in the tails of its bands. Against 10 measured activation energies of H₂'s reaction with dangling bonds and of the H's loss, with zero-point terms, HSE06 was 0.35 eV off on average (16% of their size). That missed our marks, but beat predicting no change between like cases. The others' mean misses were: HISS 0.36 eV (17%), r²SCAN 0.39 eV (18%). At the Si and Ge of a channel, its barriers counted from H₂ in the gas were on average 0.33 eV too low (21%), and its energies to free an H atom 0.48 eV too high (18%). Some of the measured barriers count from H₂ dissolved in the oxide, which could move that first error by 0.1 eV (6%) either way. Those are all in Si, SiGe, SiC or SiO₂, and no other material's, passivant's or step's energy was checked. r²SCAN's anharmonic X–H stretches were on average 2.6% from 12 measured ones, some of them on free surfaces. That failed our check, as it did no better between like cases than predicting no change. Against 10 measured levels of dangling bonds at Si and SiC under SiO₂, HSE06 was 0.58 eV off on average (28% of the gap). That failed our check, as it did no better between like cases than predicting no change. On Si its +1/0 levels were on average 0.31 eV too low (28%), and its 0/−1 levels 0.13 eV too high (12%). On SiC those of a C adatom over a second-layer C, which may not be the measured centre, were 2.01 eV too high (62%). On the hollow site, which was tried afterwards, its +1/0 level was 0.43 eV too low (13%), and its 0/−1 level 0.92 eV too high (28%). Against 46 measured levels of main-group defects in bulk crystals, placed in the middle of such stacks' channels, HSE06 gave a value for 43, and was 0.13 eV off on average (7% of the gap). That missed our marks, but beat predicting no change between like cases. Against 24 measured levels of transition metals placed likewise, HSE06 was 0.18 eV off on average (13% of the gap). That passed our check. Against 9 measured levels in insulators, which are less surely assigned, HSE06 gave a value for 7, and was 0.54 eV off on average (8% of the insulator's calculated gap), mostly too low. That missed our marks, but beat predicting no change between like cases. Against 36 measured valence offsets at insulators, HSE06 was 0.73 eV off on average (36% of their size), mostly too low. That missed our marks, but beat predicting no change between like cases. HSE06's isotropic hyperfine couplings were a median of 22% from 9 measured ones. That missed our marks, but beat predicting no change between like cases. For Si₃N₄ on the polar faces of GaN, the HSE06 barrier for holes from amorphous Si₃N₄ into GaN, at its (0001) face, is 0.10 eV (23%) over the median of 4 laboratories' measurements, which span 1.6 eV. For Si₃N₄ on the polar faces of GaN, the HSE06 barrier for holes from GaN into amorphous Si₃N₄, at its (000-1) face, is 0.51 eV (11% of the latter layer's calculated gap) under the median of 2 laboratories' measurements. At the nitride's K centre (a dangling bond on Si with three N behind it), HSE06 had the neutral's spin on that Si, as measured, at 6 of 6 sites, and the measured negative U at 2 of 6 sites (with no value at 1). The mean of its two levels was 1.22 eV too low (27% of the gap). This is no independent check. "}, {"for": ["25%: a vacancy of N, with Al₀.₂₅Ga₀.₇₅N"], "about": "Plane-wave PAW DFT, with waves that fade out about a cutoff of 510 eV and end at 561, the one k-point (¼, ¼, ¼) and 0.01 eV of Gaussian smearing. The meta-GGA r²SCAN and the screened hybrid HSE06 each relaxed all the atoms, at a fixed lattice. The learned potential PET-MAD proposed the forms. Each defect is in its lowest held charge, and a group such as OH is whole unless a note says otherwise. A layer's band edges are calculated apart, in the same functional on a k-mesh, and lined up by the potential at its inner atoms. They are the bulk material's, and lack a thin layer's confinement, though a monolayer's are those of the lone sheet. A crystal's have r²SCAN's shift from spin–orbit coupling, which nothing else has, and a glass's lie in the tails of its bands. Against 10 measured activation energies of H₂'s reaction with dangling bonds and of the H's loss, with zero-point terms, HSE06 was 0.35 eV off on average (16% of their size). That missed our marks, but beat predicting no change between like cases. The others' mean misses were: HISS 0.36 eV (17%), r²SCAN 0.39 eV (18%). At the Si and Ge of a channel, its barriers counted from H₂ in the gas were on average 0.33 eV too low (21%), and its energies to free an H atom 0.48 eV too high (18%). Some of the measured barriers count from H₂ dissolved in the oxide, which could move that first error by 0.1 eV (6%) either way. Those are all in Si, SiGe, SiC or SiO₂, and no other material's, passivant's or step's energy was checked. r²SCAN's anharmonic X–H stretches were on average 2.6% from 12 measured ones, some of them on free surfaces. That failed our check, as it did no better between like cases than predicting no change. Against 10 measured levels of dangling bonds at Si and SiC under SiO₂, HSE06 was 0.58 eV off on average (28% of the gap). That failed our check, as it did no better between like cases than predicting no change. On Si its +1/0 levels were on average 0.31 eV too low (28%), and its 0/−1 levels 0.13 eV too high (12%). On SiC those of a C adatom over a second-layer C, which may not be the measured centre, were 2.01 eV too high (62%). On the hollow site, which was tried afterwards, its +1/0 level was 0.43 eV too low (13%), and its 0/−1 level 0.92 eV too high (28%). Against 46 measured levels of main-group defects in bulk crystals, placed in the middle of such stacks' channels, HSE06 gave a value for 43, and was 0.13 eV off on average (7% of the gap). That missed our marks, but beat predicting no change between like cases. Against 24 measured levels of transition metals placed likewise, HSE06 was 0.18 eV off on average (13% of the gap). That passed our check. Against 9 measured levels in insulators, which are less surely assigned, HSE06 gave a value for 7, and was 0.54 eV off on average (8% of the insulator's calculated gap), mostly too low. That missed our marks, but beat predicting no change between like cases. Against 36 measured valence offsets at insulators, HSE06 was 0.73 eV off on average (36% of their size), mostly too low. That missed our marks, but beat predicting no change between like cases. HSE06's isotropic hyperfine couplings were a median of 22% from 9 measured ones. That missed our marks, but beat predicting no change between like cases. For Si₃N₄ on the polar faces of Al₀.₂₅Ga₀.₇₅N, the HSE06 barrier for holes from Al₀.₂₅Ga₀.₇₅N into amorphous Si₃N₄, at its (0001) face, is 0.83 eV (19% of the latter layer's calculated gap) under one laboratory's measurement. For Si₃N₄ on the polar faces of Al₀.₂₅Ga₀.₇₅N, the HSE06 barrier for electrons from Al₀.₂₅Ga₀.₇₅N into amorphous Si₃N₄, at its (0001) face, is 0.70 eV (94%) over one laboratory's measurement. At the nitride's K centre (a dangling bond on Si with three N behind it), HSE06 had the neutral's spin on that Si, as measured, at 6 of 6 sites, and the measured negative U at 2 of 6 sites (with no value at 1). The mean of its two levels was 1.22 eV too low (27% of the gap). This is no independent check. "}], "members": [{"member": "0%: a vacancy of N, with GaN", "note": "In HSE06 these two charges are never the lowest together. ", "HSE06": 2.93, "HISS": 3.43, "TASK": 2.72, "r²SCAN": 2.33}, {"member": "25%: a vacancy of N, with Al₀.₂₅Ga₀.₇₅N", "note": "In HSE06 these two charges are never the lowest together.", "HSE06": 3.15, "HISS": 3.65, "TASK": 2.93, "r²SCAN": 2.53}], "agreement": {"margin": 0.05, "HISS against HSE06": {"on_each_member's_sign": {"agree": 2, "disagree": 0}, "on_each_pair's_order": {"agree": 1, "disagree": 0}, "mean_difference": 0.5, "mean_absolute_difference_as_percent_of_the_mean_size": 16.4, "mean_absolute_difference_in_changes_between_members_as_percent_of_their_mean_size": 0.0}, "TASK against HSE06": {"on_each_member's_sign": {"agree": 2, "disagree": 0}, "on_each_pair's_order": {"agree": 1, "disagree": 0}, "mean_difference": -0.215, "mean_absolute_difference_as_percent_of_the_mean_size": 7.1, "mean_absolute_difference_in_changes_between_members_as_percent_of_their_mean_size": 4.5}, "r²SCAN against HSE06": {"on_each_member's_sign": {"agree": 2, "disagree": 0}, "on_each_pair's_order": {"agree": 1, "disagree": 0}, "mean_difference": -0.61, "mean_absolute_difference_as_percent_of_the_mean_size": 20.1, "mean_absolute_difference_in_changes_between_members_as_percent_of_their_mean_size": 9.1}}}, {"quantity": "the level +2/0 with the passivant, in eV over the valence edge of the material that each member names", "methods_and_checks": [{"for": ["0%: a vacancy of N, with GaN"], "about": "Plane-wave PAW DFT, with waves that fade out about a cutoff of 510 eV and end at 561, the one k-point (¼, ¼, ¼) and 0.01 eV of Gaussian smearing. The meta-GGA r²SCAN and the screened hybrid HSE06 each relaxed all the atoms, at a fixed lattice. The learned potential PET-MAD proposed the forms. Each defect is in its lowest held charge, and a group such as OH is whole unless a note says otherwise. A layer's band edges are calculated apart, in the same functional on a k-mesh, and lined up by the potential at its inner atoms. They are the bulk material's, and lack a thin layer's confinement, though a monolayer's are those of the lone sheet. A crystal's have r²SCAN's shift from spin–orbit coupling, which nothing else has, and a glass's lie in the tails of its bands. Against 10 measured activation energies of H₂'s reaction with dangling bonds and of the H's loss, with zero-point terms, HSE06 was 0.35 eV off on average (16% of their size). That missed our marks, but beat predicting no change between like cases. The others' mean misses were: HISS 0.36 eV (17%), r²SCAN 0.39 eV (18%). At the Si and Ge of a channel, its barriers counted from H₂ in the gas were on average 0.33 eV too low (21%), and its energies to free an H atom 0.48 eV too high (18%). Some of the measured barriers count from H₂ dissolved in the oxide, which could move that first error by 0.1 eV (6%) either way. Those are all in Si, SiGe, SiC or SiO₂, and no other material's, passivant's or step's energy was checked. r²SCAN's anharmonic X–H stretches were on average 2.6% from 12 measured ones, some of them on free surfaces. That failed our check, as it did no better between like cases than predicting no change. Against 10 measured levels of dangling bonds at Si and SiC under SiO₂, HSE06 was 0.58 eV off on average (28% of the gap). That failed our check, as it did no better between like cases than predicting no change. On Si its +1/0 levels were on average 0.31 eV too low (28%), and its 0/−1 levels 0.13 eV too high (12%). On SiC those of a C adatom over a second-layer C, which may not be the measured centre, were 2.01 eV too high (62%). On the hollow site, which was tried afterwards, its +1/0 level was 0.43 eV too low (13%), and its 0/−1 level 0.92 eV too high (28%). Against 46 measured levels of main-group defects in bulk crystals, placed in the middle of such stacks' channels, HSE06 gave a value for 43, and was 0.13 eV off on average (7% of the gap). That missed our marks, but beat predicting no change between like cases. Against 24 measured levels of transition metals placed likewise, HSE06 was 0.18 eV off on average (13% of the gap). That passed our check. Against 9 measured levels in insulators, which are less surely assigned, HSE06 gave a value for 7, and was 0.54 eV off on average (8% of the insulator's calculated gap), mostly too low. That missed our marks, but beat predicting no change between like cases. Against 36 measured valence offsets at insulators, HSE06 was 0.73 eV off on average (36% of their size), mostly too low. That missed our marks, but beat predicting no change between like cases. HSE06's isotropic hyperfine couplings were a median of 22% from 9 measured ones. That missed our marks, but beat predicting no change between like cases. For Si₃N₄ on the polar faces of GaN, the HSE06 barrier for holes from amorphous Si₃N₄ into GaN, at its (0001) face, is 0.10 eV (23%) over the median of 4 laboratories' measurements, which span 1.6 eV. For Si₃N₄ on the polar faces of GaN, the HSE06 barrier for holes from GaN into amorphous Si₃N₄, at its (000-1) face, is 0.51 eV (11% of the latter layer's calculated gap) under the median of 2 laboratories' measurements. At the nitride's K centre (a dangling bond on Si with three N behind it), HSE06 had the neutral's spin on that Si, as measured, at 6 of 6 sites, and the measured negative U at 2 of 6 sites (with no value at 1). The mean of its two levels was 1.22 eV too low (27% of the gap). This is no independent check. "}, {"for": ["25%: a vacancy of N, with Al₀.₂₅Ga₀.₇₅N"], "about": "Plane-wave PAW DFT, with waves that fade out about a cutoff of 510 eV and end at 561, the one k-point (¼, ¼, ¼) and 0.01 eV of Gaussian smearing. The meta-GGA r²SCAN and the screened hybrid HSE06 each relaxed all the atoms, at a fixed lattice. The learned potential PET-MAD proposed the forms. Each defect is in its lowest held charge, and a group such as OH is whole unless a note says otherwise. A layer's band edges are calculated apart, in the same functional on a k-mesh, and lined up by the potential at its inner atoms. They are the bulk material's, and lack a thin layer's confinement, though a monolayer's are those of the lone sheet. A crystal's have r²SCAN's shift from spin–orbit coupling, which nothing else has, and a glass's lie in the tails of its bands. Against 10 measured activation energies of H₂'s reaction with dangling bonds and of the H's loss, with zero-point terms, HSE06 was 0.35 eV off on average (16% of their size). That missed our marks, but beat predicting no change between like cases. The others' mean misses were: HISS 0.36 eV (17%), r²SCAN 0.39 eV (18%). At the Si and Ge of a channel, its barriers counted from H₂ in the gas were on average 0.33 eV too low (21%), and its energies to free an H atom 0.48 eV too high (18%). Some of the measured barriers count from H₂ dissolved in the oxide, which could move that first error by 0.1 eV (6%) either way. Those are all in Si, SiGe, SiC or SiO₂, and no other material's, passivant's or step's energy was checked. r²SCAN's anharmonic X–H stretches were on average 2.6% from 12 measured ones, some of them on free surfaces. That failed our check, as it did no better between like cases than predicting no change. Against 10 measured levels of dangling bonds at Si and SiC under SiO₂, HSE06 was 0.58 eV off on average (28% of the gap). That failed our check, as it did no better between like cases than predicting no change. On Si its +1/0 levels were on average 0.31 eV too low (28%), and its 0/−1 levels 0.13 eV too high (12%). On SiC those of a C adatom over a second-layer C, which may not be the measured centre, were 2.01 eV too high (62%). On the hollow site, which was tried afterwards, its +1/0 level was 0.43 eV too low (13%), and its 0/−1 level 0.92 eV too high (28%). Against 46 measured levels of main-group defects in bulk crystals, placed in the middle of such stacks' channels, HSE06 gave a value for 43, and was 0.13 eV off on average (7% of the gap). That missed our marks, but beat predicting no change between like cases. Against 24 measured levels of transition metals placed likewise, HSE06 was 0.18 eV off on average (13% of the gap). That passed our check. Against 9 measured levels in insulators, which are less surely assigned, HSE06 gave a value for 7, and was 0.54 eV off on average (8% of the insulator's calculated gap), mostly too low. That missed our marks, but beat predicting no change between like cases. Against 36 measured valence offsets at insulators, HSE06 was 0.73 eV off on average (36% of their size), mostly too low. That missed our marks, but beat predicting no change between like cases. HSE06's isotropic hyperfine couplings were a median of 22% from 9 measured ones. That missed our marks, but beat predicting no change between like cases. For Si₃N₄ on the polar faces of Al₀.₂₅Ga₀.₇₅N, the HSE06 barrier for holes from Al₀.₂₅Ga₀.₇₅N into amorphous Si₃N₄, at its (0001) face, is 0.83 eV (19% of the latter layer's calculated gap) under one laboratory's measurement. For Si₃N₄ on the polar faces of Al₀.₂₅Ga₀.₇₅N, the HSE06 barrier for electrons from Al₀.₂₅Ga₀.₇₅N into amorphous Si₃N₄, at its (0001) face, is 0.70 eV (94%) over one laboratory's measurement. At the nitride's K centre (a dangling bond on Si with three N behind it), HSE06 had the neutral's spin on that Si, as measured, at 6 of 6 sites, and the measured negative U at 2 of 6 sites (with no value at 1). The mean of its two levels was 1.22 eV too low (27% of the gap). This is no independent check. "}], "members": [{"member": "0%: a vacancy of N, with GaN", "HSE06": 2.62, "HISS": 3.1, "TASK": 2.34, "r²SCAN": 2.04}, {"member": "25%: a vacancy of N, with Al₀.₂₅Ga₀.₇₅N", "HSE06": 2.81, "HISS": 3.3, "TASK": 2.53, "r²SCAN": 2.22}], "agreement": {"margin": 0.05, "HISS against HSE06": {"on_each_member's_sign": {"agree": 2, "disagree": 0}, "on_each_pair's_order": {"agree": 1, "disagree": 0}, "mean_difference": 0.485, "mean_absolute_difference_as_percent_of_the_mean_size": 17.9, "mean_absolute_difference_in_changes_between_members_as_percent_of_their_mean_size": 5.3}, "TASK against HSE06": {"on_each_member's_sign": {"agree": 2, "disagree": 0}, "on_each_pair's_order": {"agree": 1, "disagree": 0}, "mean_difference": -0.28, "mean_absolute_difference_as_percent_of_the_mean_size": 10.3, "mean_absolute_difference_in_changes_between_members_as_percent_of_their_mean_size": 0.0}, "r²SCAN against HSE06": {"on_each_member's_sign": {"agree": 2, "disagree": 0}, "on_each_pair's_order": {"agree": 1, "disagree": 0}, "mean_difference": -0.585, "mean_absolute_difference_as_percent_of_the_mean_size": 21.5, "mean_absolute_difference_in_changes_between_members_as_percent_of_their_mean_size": 5.3}}}, {"quantity": "the level +1/0 with the passivant, in eV over the valence edge of the material that each member names", "methods_and_checks": [{"for": ["0%: a vacancy of N, with GaN"], "about": "Plane-wave PAW DFT, with waves that fade out about a cutoff of 510 eV and end at 561, the one k-point (¼, ¼, ¼) and 0.01 eV of Gaussian smearing. The meta-GGA r²SCAN and the screened hybrid HSE06 each relaxed all the atoms, at a fixed lattice. The learned potential PET-MAD proposed the forms. Each defect is in its lowest held charge, and a group such as OH is whole unless a note says otherwise. A layer's band edges are calculated apart, in the same functional on a k-mesh, and lined up by the potential at its inner atoms. They are the bulk material's, and lack a thin layer's confinement, though a monolayer's are those of the lone sheet. A crystal's have r²SCAN's shift from spin–orbit coupling, which nothing else has, and a glass's lie in the tails of its bands. Against 10 measured activation energies of H₂'s reaction with dangling bonds and of the H's loss, with zero-point terms, HSE06 was 0.35 eV off on average (16% of their size). That missed our marks, but beat predicting no change between like cases. The others' mean misses were: HISS 0.36 eV (17%), r²SCAN 0.39 eV (18%). At the Si and Ge of a channel, its barriers counted from H₂ in the gas were on average 0.33 eV too low (21%), and its energies to free an H atom 0.48 eV too high (18%). Some of the measured barriers count from H₂ dissolved in the oxide, which could move that first error by 0.1 eV (6%) either way. Those are all in Si, SiGe, SiC or SiO₂, and no other material's, passivant's or step's energy was checked. r²SCAN's anharmonic X–H stretches were on average 2.6% from 12 measured ones, some of them on free surfaces. That failed our check, as it did no better between like cases than predicting no change. Against 10 measured levels of dangling bonds at Si and SiC under SiO₂, HSE06 was 0.58 eV off on average (28% of the gap). That failed our check, as it did no better between like cases than predicting no change. On Si its +1/0 levels were on average 0.31 eV too low (28%), and its 0/−1 levels 0.13 eV too high (12%). On SiC those of a C adatom over a second-layer C, which may not be the measured centre, were 2.01 eV too high (62%). On the hollow site, which was tried afterwards, its +1/0 level was 0.43 eV too low (13%), and its 0/−1 level 0.92 eV too high (28%). Against 46 measured levels of main-group defects in bulk crystals, placed in the middle of such stacks' channels, HSE06 gave a value for 43, and was 0.13 eV off on average (7% of the gap). That missed our marks, but beat predicting no change between like cases. Against 24 measured levels of transition metals placed likewise, HSE06 was 0.18 eV off on average (13% of the gap). That passed our check. Against 9 measured levels in insulators, which are less surely assigned, HSE06 gave a value for 7, and was 0.54 eV off on average (8% of the insulator's calculated gap), mostly too low. That missed our marks, but beat predicting no change between like cases. Against 36 measured valence offsets at insulators, HSE06 was 0.73 eV off on average (36% of their size), mostly too low. That missed our marks, but beat predicting no change between like cases. HSE06's isotropic hyperfine couplings were a median of 22% from 9 measured ones. That missed our marks, but beat predicting no change between like cases. For Si₃N₄ on the polar faces of GaN, the HSE06 barrier for holes from amorphous Si₃N₄ into GaN, at its (0001) face, is 0.10 eV (23%) over the median of 4 laboratories' measurements, which span 1.6 eV. For Si₃N₄ on the polar faces of GaN, the HSE06 barrier for holes from GaN into amorphous Si₃N₄, at its (000-1) face, is 0.51 eV (11% of the latter layer's calculated gap) under the median of 2 laboratories' measurements. At the nitride's K centre (a dangling bond on Si with three N behind it), HSE06 had the neutral's spin on that Si, as measured, at 6 of 6 sites, and the measured negative U at 2 of 6 sites (with no value at 1). The mean of its two levels was 1.22 eV too low (27% of the gap). This is no independent check. "}, {"for": ["25%: a vacancy of N, with Al₀.₂₅Ga₀.₇₅N"], "about": "Plane-wave PAW DFT, with waves that fade out about a cutoff of 510 eV and end at 561, the one k-point (¼, ¼, ¼) and 0.01 eV of Gaussian smearing. The meta-GGA r²SCAN and the screened hybrid HSE06 each relaxed all the atoms, at a fixed lattice. The learned potential PET-MAD proposed the forms. Each defect is in its lowest held charge, and a group such as OH is whole unless a note says otherwise. A layer's band edges are calculated apart, in the same functional on a k-mesh, and lined up by the potential at its inner atoms. They are the bulk material's, and lack a thin layer's confinement, though a monolayer's are those of the lone sheet. A crystal's have r²SCAN's shift from spin–orbit coupling, which nothing else has, and a glass's lie in the tails of its bands. Against 10 measured activation energies of H₂'s reaction with dangling bonds and of the H's loss, with zero-point terms, HSE06 was 0.35 eV off on average (16% of their size). That missed our marks, but beat predicting no change between like cases. The others' mean misses were: HISS 0.36 eV (17%), r²SCAN 0.39 eV (18%). At the Si and Ge of a channel, its barriers counted from H₂ in the gas were on average 0.33 eV too low (21%), and its energies to free an H atom 0.48 eV too high (18%). Some of the measured barriers count from H₂ dissolved in the oxide, which could move that first error by 0.1 eV (6%) either way. Those are all in Si, SiGe, SiC or SiO₂, and no other material's, passivant's or step's energy was checked. r²SCAN's anharmonic X–H stretches were on average 2.6% from 12 measured ones, some of them on free surfaces. That failed our check, as it did no better between like cases than predicting no change. Against 10 measured levels of dangling bonds at Si and SiC under SiO₂, HSE06 was 0.58 eV off on average (28% of the gap). That failed our check, as it did no better between like cases than predicting no change. On Si its +1/0 levels were on average 0.31 eV too low (28%), and its 0/−1 levels 0.13 eV too high (12%). On SiC those of a C adatom over a second-layer C, which may not be the measured centre, were 2.01 eV too high (62%). On the hollow site, which was tried afterwards, its +1/0 level was 0.43 eV too low (13%), and its 0/−1 level 0.92 eV too high (28%). Against 46 measured levels of main-group defects in bulk crystals, placed in the middle of such stacks' channels, HSE06 gave a value for 43, and was 0.13 eV off on average (7% of the gap). That missed our marks, but beat predicting no change between like cases. Against 24 measured levels of transition metals placed likewise, HSE06 was 0.18 eV off on average (13% of the gap). That passed our check. Against 9 measured levels in insulators, which are less surely assigned, HSE06 gave a value for 7, and was 0.54 eV off on average (8% of the insulator's calculated gap), mostly too low. That missed our marks, but beat predicting no change between like cases. Against 36 measured valence offsets at insulators, HSE06 was 0.73 eV off on average (36% of their size), mostly too low. That missed our marks, but beat predicting no change between like cases. HSE06's isotropic hyperfine couplings were a median of 22% from 9 measured ones. That missed our marks, but beat predicting no change between like cases. For Si₃N₄ on the polar faces of Al₀.₂₅Ga₀.₇₅N, the HSE06 barrier for holes from Al₀.₂₅Ga₀.₇₅N into amorphous Si₃N₄, at its (0001) face, is 0.83 eV (19% of the latter layer's calculated gap) under one laboratory's measurement. For Si₃N₄ on the polar faces of Al₀.₂₅Ga₀.₇₅N, the HSE06 barrier for electrons from Al₀.₂₅Ga₀.₇₅N into amorphous Si₃N₄, at its (0001) face, is 0.70 eV (94%) over one laboratory's measurement. At the nitride's K centre (a dangling bond on Si with three N behind it), HSE06 had the neutral's spin on that Si, as measured, at 6 of 6 sites, and the measured negative U at 2 of 6 sites (with no value at 1). The mean of its two levels was 1.22 eV too low (27% of the gap). This is no independent check. "}], "members": [{"member": "0%: a vacancy of N, with GaN", "note": "In HSE06 these two charges are never the lowest together. ", "HSE06": 2.31, "HISS": 2.77, "TASK": 1.96, "r²SCAN": 1.74}, {"member": "25%: a vacancy of N, with Al₀.₂₅Ga₀.₇₅N", "note": "In HSE06 these two charges are never the lowest together.", "HSE06": 2.47, "HISS": 2.95, "TASK": 2.14, "r²SCAN": 1.9}], "agreement": {"margin": 0.05, "HISS against HSE06": {"on_each_member's_sign": {"agree": 2, "disagree": 0}, "on_each_pair's_order": {"agree": 1, "disagree": 0}, "mean_difference": 0.47, "mean_absolute_difference_as_percent_of_the_mean_size": 19.7, "mean_absolute_difference_in_changes_between_members_as_percent_of_their_mean_size": 12.5}, "TASK against HSE06": {"on_each_member's_sign": {"agree": 2, "disagree": 0}, "on_each_pair's_order": {"agree": 1, "disagree": 0}, "mean_difference": -0.34, "mean_absolute_difference_as_percent_of_the_mean_size": 14.2, "mean_absolute_difference_in_changes_between_members_as_percent_of_their_mean_size": 12.5}, "r²SCAN against HSE06": {"on_each_member's_sign": {"agree": 2, "disagree": 0}, "on_each_pair's_order": {"agree": 1, "disagree": 0}, "mean_difference": -0.57, "mean_absolute_difference_as_percent_of_the_mean_size": 23.8, "mean_absolute_difference_in_changes_between_members_as_percent_of_their_mean_size": 0.0}}}]}